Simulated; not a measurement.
{"formula": "Sr2CaRh3O8", "space_group": "R3m", "property": "refractive index and optical absorption", "method": {"name": "r²SCAN by independent particles, moved to HSE06's gap, without excitons, local fields, phonons or spin–orbit coupling", "program": "dft", "known_error": "Our tests don't cover a spectrum that fails its checks."}, "notes": ["Optical spectrum by independent particles, in the DFT code with r²SCAN, without excitons, local fields, phonons or spin–orbit coupling. Every transition is moved up by 0.15 eV, which makes the least direct gap 0.23 eV, as in HSE06. That is also its band gap.", "The remaining notes are on the crystal's structure and ground state.", "r²SCAN can choose the wrong magnetic order, or give one to a crystal that really has none."], "caution": "Some of these results are doubtful; see the notes after them.", "structure": {"cell": {"a": 6.434, "c": 16.354}, "sites": [["Sr", "3a", 0, 0, 0], ["Sr", "3a", 0, 0, 0.3805], ["Ca", "3a", 0, 0, 0.6154], ["Rh", "9b", 0.1674, 0.8326, 0.8345], ["O", "3a", 0, 0, 0.2294], ["O", "3a", 0, 0, 0.7698], ["O", "9b", 0.1477, 0.8523, 0.1075], ["O", "9b", 0.1806, 0.8194, 0.5628]], "relaxed_in": "r²SCAN", "starting_structure": "a calculated one from the Alexandria database"}, "values": {"refractive_index_at_589_nm": null, "onset_of_direct_absorption_at_1_per_μm_eV": null}, "ground_state": {"method": "r²SCAN", "program": "dft", "energy_above_hull_meV_per_atom": 128, "magnetic_order": "antiferromagnetic"}, "notes_on_the_results": {"notes": ["The unshifted direct gap is under 0.15 eV. The dipoles grow as one over that gap, and a shift doesn't shrink them, so the absorption near the edge can be far too high. So none of the figures in these notes is given as a value.", "The transition across r²SCAN's least direct gap is weak: its Kane energy 2|p|²/m is 0.22 eV, as a mean over polarisations (0.33 across c and 0.00 along c). No transition at that point up to 3.0 eV higher has a mean Kane energy of 1 eV.", "Averaged over polarisations, absorption reaches 1 per μm (10⁴ cm⁻¹) at 0.23 eV, which is at the band gap of 0.23 eV, and 10 per μm at 0.51 eV. At 589 nm (2.10 eV) it is 3.7 per μm.", "Some polarisation reaches 1 per μm at 0.23 eV, and at 0.47 eV all of them do, a spread of 0.24 eV. By axis, it is first reached at 0.23 eV across c and 0.47 eV along c.", "Up to 7 eV, the mean ε₂, smoothed by 0.1 eV, has 6 peaks, of which the lowest in energy and the most prominent are 18 at 0.3 eV, 3.5 at 3.4 eV, 7.1 at 5.2 eV and 7.2 at 6.1 eV.", "With the ions held, the mean permittivity is 21.51 in the static limit, for a long-wave index of 4.64 and a birefringence of 2.706. At 589 nm the mean refractive index is 2.52 (2.58 across c and 2.38 along c), with a birefringence of 0.197. That photon's energy lies above the direct gap, so the index there is the real part of a complex one, and can change fast with the wavelength. The mean index rises by 0.1674 from 656 to 486 nm, for an Abbe number of 9.0, which doesn't count, since the crystal absorbs at or near those wavelengths.", "Sunlight (AM1.5G) offers 69.0 mA/cm² above the band gap of 0.23 eV, of which a film 500 nm thick on a mirror, with no reflection at its front, absorbs 61.3. With only the radiative loss of a perfect absorber with that gap, the film's efficiency would be 2.0%.", "The shift exceeds the gap that it corrects, so the strength of the absorption near the edge is uncertain. In a magnet one shift for all transitions is crude, and those within an ion's own shell, which colour many such crystals, are missing.", "HSE06 can hold up moments and open a false gap in a compound of a 4d or 5d metal that is really a metal, as many ruthenates and molybdates are.", "The remaining notes are on the crystal's structure and ground state.", "In r²SCAN, a gap as narrow as this crystal's is often half the real one, or less."]}, "run_times": {"this_property": ["HSE06 single point with band energies, 3 runs (28 atoms, 25 k-points, spin-polarised): from 2.2 min (bands at 4 k-points) to 4.8 min (bands at 10 k-points) on 16 vCPUs, summing to 11 min.", "PBEsol+U single point (28 atoms, 16 k-points, spin-polarised): 13 s on 4 vCPUs (Intel Xeon).", "HSE06 single point (28 atoms, 25 k-points, spin-polarised): 45 s on 16 vCPUs (AMD EPYC).", "r²SCAN single point with independent-particle optics (28 atoms, 256 k-points, 273 bands, k·p interpolation between the k-points, spin-polarised): 2.6 min on 16 vCPUs (AMD EPYC).", "r²SCAN single point with independent-particle optics (28 atoms, 256 k-points, 1 k-point for the optics, 93 empty bands, spin-polarised): 64 s on 16 vCPUs (AMD EPYC).", "Together these used 4.2 vCPU-hours."]}}